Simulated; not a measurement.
{"formula": "La6Pt3Ag", "space_group": "P2_1/m", "property": "orbital make-up of the electronic states", "method": {"name": "r²SCAN, with Löwdin's projections of the states", "program": "our DFT code", "known_error": "In our tests on 61 crystals, our DFT code and VASP agreed within 0.05 eV on a centre and 1 point on a share nine times in ten, but another choice of orbitals often changes a share by 10 to 60% of itself, and typically moves a centre by 0.1 eV, or by 0.3 for an early metal's d and 0.7 for a metal's p."}, "notes": ["Our DFT code projects the states on free atoms' orbitals, made orthogonal by Löwdin's method, and our own script averages over energy, so counts and shares are approximate.", "A shell's centre is the mean energy of the middle 80% of its filled states, over all its element's atoms, and its marks are the means around their 10% and 90% points. Its count includes its share of the bonds, so a formally empty shell has one too.", "Energies are from the Fermi level, and states are counted down to −12 eV, or −17 for La 5d. A shell may have gaps between its marks, so its centre is a mean and needn't be a level. Weight in a distant band can pull a mark far out, and the centre too.", "Densities of states are of both spins, and are converged to about 5%, except beside narrow peaks and in dips. Those at the Fermi level are averaged over about 0.1 eV, so beside a steep edge they take in its tail.", "The rest of the states lies in shells that aren't named, such as most elements' outer s, or in no orbital, as between the atoms. Most metals' empty p shells aren't projected on, so their neighbours' counts and shares take in part of that weight.", "The d shell of La is wide enough to take in part of the neighbours' states, so its weight in the filled states and at the Fermi level can be too high.", "The f shell of La is empty in the free atom, so its count is mixed in from other states, and its weight in the filled states and at the Fermi level depends much on the projection.", "These states are calculated without spin–orbit coupling, which would split Pt 5d."], "caution": "The crystal's structure or ground state is in some doubt; see the notes after the results.", "values": {"filled_shells": {"La 5d": {"electrons_per_atom": 2.1, "centre_eV": -2.12, "lower_mark_eV": -4.3, "upper_mark_eV": -0.2}, "La 4f": {"electrons_per_atom": 0.2, "centre_eV": -2.45, "lower_mark_eV": -4.2, "upper_mark_eV": -0.2}, "Pt 5d": {"electrons_per_atom": 8.8, "centre_eV": -3.93, "lower_mark_eV": -4.3, "upper_mark_eV": -3.6}, "Ag 4d": {"electrons_per_atom": 9.7, "centre_eV": -5.26, "lower_mark_eV": -5.4, "upper_mark_eV": -5.1}}, "states_at_the_fermi_level_per_eV_per_atom": 1.0, "mean_states_per_eV_per_atom_in_ranges_from_the_fermi_level": {"−1.5 to 0 eV": 0.63, "−0.3 to 0 eV": 0.85, "0 to 0.3 eV": 1.2, "0 to 1.5 eV": 1.43}, "shares_at_the_fermi_level_percent": {"La 5d": 72, "La 4f": 7, "Pt 5d": 2, "the rest": 18}, "states_at_the_fermi_level_per_eV_per_atom_of_its_element": {"La 5d": 1.2, "La 4f": 0.12, "Pt 5d": 0.082, "Ag 4d": 0.042}}, "structure": {"cell": {"a": 12.319, "b": 4.272, "c": 12.959, "beta": 111.81}, "sites": [["La", "2e", 0.0541, 0.25, 0.3913], ["La", "2e", 0.2406, 0.25, 0.7801], ["La", "2e", 0.4061, 0.25, 0.5635], ["La", "2e", 0.445, 0.25, 0.1057], ["La", "2e", 0.7449, 0.25, 0.7479], ["La", "2e", 0.9142, 0.25, 0.0629], ["Pt", "2e", -0.0009, 0.25, 0.7762], ["Pt", "2e", 0.4235, 0.25, 0.3375], ["Pt", "2e", 0.668, 0.25, 0.0515], ["Ag", "2e", 0.7938, 0.25, 0.4252]], "relaxed_in": "r²SCAN", "starting_structure": "a calculated one from the Alexandria database"}, "ground_state": {"method": "r²SCAN", "program": "our DFT code", "energy_above_hull_meV_per_atom": 57, "magnetic_order": "ferromagnetic"}, "notes_on_the_results": {"notes": ["Within 1.5 eV of the Fermi level the density of states, per eV and atom and averaged over about 0.1 eV, is highest (1.70) at +0.90 eV. Within 1.5 eV of the Fermi level it is lowest (0.45) at the lower end of that range.", "The remaining notes are on the crystal's structure and ground state.", "DFT often gives a metal weak moments that the real one lacks, so this one's may not be real."]}, "run_times": {"this_property": ["Our DFT code, r²SCAN single point with density of states (20 atoms, 72 k-points, 540-point k-mesh for the density of states, spin-polarised): 7.9 min on 16 vCPUs (Intel Xeon)."]}}